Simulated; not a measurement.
{"formula": "LaMoO4", "space_group": "P4/nbm", "property": "spontaneous polarisation and its reversal", "method": {"name": "the symmetry of the structure as r²SCAN+U (U = 2.7 eV on Mo) relaxed it, within 0.03 Å", "program": "dft", "known_error": "A shallow polar well can be lost in this method, as that of SbSI, a real ferroelectric, was in our tests."}, "notes": ["The remaining notes are on the crystal's structure and ground state.", "The gap in r²SCAN+U may be too narrow, but a U on Mo or W can also open a gap in a crystal that is really a metal.", "r²SCAN+U can choose the wrong magnetic order, or give one to a crystal that really has none.", "A U can give moments to a compound with one d electron that really has none, as it does the metal SrVO₃, and VO₂, whose ions really pair."], "caution": "The crystal's structure or ground state is in some doubt; see the notes after the results.", "structure": {"origin_choice": 2, "cell": {"a": 5.697, "c": 5.173}, "sites": [["La", "2a", 0.25, 0.25, 0], ["Mo", "2d", 0.75, 0.25, 0.5], ["O", "8m", 0.0773, 0.9227, 0.2626]], "relaxed_in": "r²SCAN+U (U = 2.7 eV on Mo)", "starting_structure": "a calculated one from the Alexandria database"}, "values": {"spontaneous_polarisation_μC_per_cm2": 0}, "ground_state": {"method": "r²SCAN+U", "program": "dft", "energy_above_hull_meV_per_atom": 38, "magnetic_order": "antiferromagnetic"}, "notes_on_the_results": {"notes": ["The polar starting structure relaxes into one that isn't polar, and so has nothing to reverse.", "The remaining notes are on the crystal's structure and ground state.", "The crystal's relaxation began in space group Pnc2 with 12 atoms in the primitive cell, and ended within 0.03 Å of the higher symmetry of space group P4/nbm.", "Another structure of this formula, one from Alexandria in space group C2/c, lies 28 meV per atom below the crystal."]}}